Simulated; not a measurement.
{"material": "La₀.₅Bi₀.₅Ga₀.₇₅In₀.₂₅O₃/KTaO₃ on La₀.₅Bi₀.₅Ga₀.₇₅In₀.₂₅O₃(001)", "family": "junctions of perovskite oxides", "design": {"substrate": "La0.5Bi0.5Ga0.75In0.25O3", "face": "001", "first": "La0.5Bi0.5Ga0.75In0.25O3", "second": "KTaO3"}, "junction": "La₀.₅Bi₀.₅Ga₀.₇₅In₀.₂₅O₃/KTaO₃ on La₀.₅Bi₀.₅Ga₀.₇₅In₀.₂₅O₃(001)", "structure": "perovskite", "substrate": "La₀.₅Bi₀.₅Ga₀.₇₅In₀.₂₅O₃", "face": "(001)", "method": {"program": "dft", "version": "0.2.0 for most permittivities and relaxations of superlattices", "settings": "PAW at 520 eV. Each layer is relaxed in r²SCAN as a strained bulk crystal. Its band edges are those of a dielectric-dependent hybrid, which is PBE0 with its share of exact exchange set once to the inverse of the layer's electronic permittivity in r²SCAN. r²SCAN adds the shifts from a finer k-mesh and from spin–orbit coupling. The potentials at the atoms of an r²SCAN superlattice line up the two layers, whose middles are held while the interfaces relax, and the barriers are the mean of its two interfaces'."}, "check_against_measurements": {"summary": "The barrier for holes was compared with five measured junctions (Schafranek et al., 2011; Treske et al., 2015; Baniecki et al., 2017; Kim et al., 2019; Hoffmann et al., 2026), which are too few for a verdict. Two of the five are photoemission values that their authors think 0.3 and 0.4 eV too small, and two more junctions were left out since laboratories disagree. Its mean error was 0.58 eV in a value, more than the measured values' mean size of 0.34 eV, and 0.43 eV in a change between two junctions, which beats predicting no change (0.73 eV) only through one of the five. Two barriers calculated as 1.1 eV were measured as 0.16 and 0.30 eV, and one calculated as −0.54 eV as 0.15 eV. HSE06, which hadn't been chosen beforehand, did better on the same five, with 0.37 eV in a value and 0.16 eV in a change. The barrier for electrons did worse than predicting no change, with a mean error of 1.2 eV on six junctions, whose values were derived from valence offsets and gaps, or from tunnelling fits that their authors call underestimates (Kim et al., 2017 and 2019; Cho et al., 2021). Alloys and the gaps are unchecked.", "properties": {"barrier for holes": {"bar": "missed, with too few cases, an error in a change of 0.43 eV, against a bar of 0.35 and 0.73 for predicting no change, and an error in a value of 0.58 eV, against a bar of 0.17", "least_change_taken_as_resolved": "0.75 eV"}}, "failed": {"barrier for electrons": "an error in a change of 0.83 eV, against a bar of 0.13 and 0.27 for predicting no change"}}, "warnings": "An alloy is one small ordered cell, the interfaces are undoped, and the atoms don't vibrate. Whether a layer could be grown, or would relax its strain, separate or take another structure, is untested. Each bulk layer keeps a centre of inversion, so a ferroelectric is calculated unpolarised. The superlattice's free planes can polarise. In five junctions with a titanate, barring their moves in the plane changed the r²SCAN line-up by up to 0.05 eV. Relaxed in the DFT code's r²SCAN, eleven alloys' lattice constants lay from 0.1% below to 0.8% above the interpolated ones, so an alloy's strains can be out by that much. Two B cations in equal amounts are in rock-salt order, whose gap may be far from a random alloy's. The layers share an AO plane at one interface and a BO₂ plane at the other, and the barriers are the mean of the two. Those planes leave no charge even where the cations' valences differ, so any electron gas is left out.", "definitions": "The barrier for electrons is the second layer's conduction edge less the first's, and that for holes is the first's valence edge less the second's. Of the four methods, the last is the result, and the only one that the check against measurements speaks of. The substrate only sets the lattice in the plane. Strain is positive under tension, against a lattice that in an alloy is interpolated linearly between calculated ones.", "barriers_from_the_first_layer_into_the_second_eV": {"r²SCAN": {"electrons": -1.601, "holes": 0.603}, "HSE06": {"electrons": -1.534, "holes": 0.75}, "dielectric-dependent hybrid": {"electrons": -1.49, "holes": 0.799}, "that hybrid with spin–orbit coupling": {"electrons": -0.97, "holes": 0.794}}, "calculated_alignment": "staggered (type II)", "layers": [{"material": "La₀.₅Bi₀.₅Ga₀.₇₅In₀.₂₅O₃", "is_an_ordered_model_of_an_alloy": true, "strains_along_the_cell_vectors_in_the_plane_percent": [0.0, 0.0], "principal_strains_in_the_plane_percent": [0.0, 0.0], "strain_along_the_growth_percent": 0.71, "mean_bonds_A": {"In–O": 2.143, "Ga–O": 2.008}, "mean_B_O_B_angles_degrees": {"in the plane": 150.6, "across the plane": 151.6}, "electronic_permittivity_r2scan": 5.3, "share_of_exact_exchange": 0.189, "orbitals_of_the_edges_r2scan": {"valence": {"O 2p": 0.832, "La 5d": 0.007, "Bi 6s": 0.132, "Bi 6p": 0.008}, "conduction": {"O 2s": 0.068, "O 2p": 0.143, "In 5p": 0.007, "Ga 4p": 0.028, "La 5d": 0.061, "La 4f": 0.066, "Bi 6p": 0.625}}, "gap_eV": {"r²SCAN": 3.656, "HSE06": 4.399, "dielectric-dependent hybrid": 4.657, "that hybrid with spin–orbit coupling": 3.996}, "structure_before_relaxing_A": {"symbols": ["O", "O", "O", "O", "O", "O", "O", "O", "O", "O", "O", "O", "In", "Ga", "Ga", "Ga", "La", "Bi", "La", "Bi"], "cell": [[5.576, 0.0, 0.0], [0.0, 5.576, 0.0], [0.0, 0.0, 7.886]], "positions": [[1.2546, 1.5334, -0.197141], [4.0426, 1.2546, 0.197141], [1.5334, 4.3214, -0.197141], [4.3214, 4.0426, 0.197141], [0.278812, 0.0, 1.9715], [2.509188, 2.788, 1.9715], [1.2546, 1.5334, 4.140141], [4.0426, 1.2546, 3.745859], [1.5334, 4.3214, 4.140141], [4.3214, 4.0426, 3.745859], [-0.278812, 0.0, 5.9145], [3.066812, 2.788, 5.9145], [0.0, 0.0, 0.0], [2.788, 2.788, 0.0], [0.0, 0.0, 3.943], [2.788, 2.788, 3.943], [2.788, 0.0, 1.9715], [0.0, 2.788, 1.9715], [2.788, 0.0, 5.9145], [0.0, 2.788, 5.9145]]}, "structure_after_relaxing_A": {"symbols": ["O", "O", "O", "O", "O", "O", "O", "O", "O", "O", "O", "O", "In", "Ga", "Ga", "Ga", "La", "Bi", "La", "Bi"], "cell": [[5.576, 0.0, 0.0], [0.0, 5.576, 0.0], [-0.028121, 0.019898, 7.942205]], "positions": [[1.171307, 1.737737, 7.490897], [3.802936, 1.157412, 0.303653], [1.744943, 4.438486, 7.638553], [4.376572, 3.858161, 0.451308], [0.435149, 0.144724, 2.09649], [2.247187, 2.876658, 2.029752], [1.14506, 1.639919, 4.348353], [3.933329, 1.195508, 3.64536], [1.614549, 4.40039, 4.296845], [4.402819, 3.955978, 3.593852], [5.11273, -0.124826, 5.845715], [3.300692, 2.71924, 5.912453], [0.0, -0.0, -0.0], [2.788, 2.788, -0.0], [-0.014061, 0.009949, 3.971103], [2.773939, 2.797949, 3.971103], [2.821049, -0.217321, 2.010052], [-0.066572, 2.59408, 2.072193], [2.72683, 0.237219, 5.932153], [0.038451, 3.001818, 5.870012]]}}, {"material": "KTaO₃", "is_an_ordered_model_of_an_alloy": false, "strains_along_the_cell_vectors_in_the_plane_percent": [-1.19, -1.19], "principal_strains_in_the_plane_percent": [-1.19, -1.19], "strain_along_the_growth_percent": 0.44, "mean_bonds_A": {"Ta–O": 1.982}, "mean_B_O_B_angles_degrees": {"in the plane": 179.9, "across the plane": 180.0}, "electronic_permittivity_r2scan": 4.88, "share_of_exact_exchange": 0.205, "orbitals_of_the_edges_r2scan": {"valence": {"O 2p": 1.0}, "conduction": {"Ta 5d": 1.0}}, "gap_eV": {"r²SCAN": 2.658, "HSE06": 3.615, "dielectric-dependent hybrid": 3.966, "that hybrid with spin–orbit coupling": 3.82}, "structure_before_relaxing_A": {"symbols": ["O", "O", "O", "O", "O", "O", "O", "O", "O", "O", "O", "O", "Ta", "Ta", "Ta", "Ta", "K", "K", "K", "K"], "cell": [[5.576, 0.0, 0.0], [0.0, 5.576, 0.0], [0.0, 0.0, 8.037394]], "positions": [[1.2546, 1.5334, -0.200945], [4.0426, 1.2546, 0.200945], [1.5334, 4.3214, -0.200945], [4.3214, 4.0426, 0.200945], [0.278786, 0.0, 2.009349], [2.509214, 2.788, 2.009349], [1.2546, 1.5334, 4.219642], [4.0426, 1.2546, 3.817752], [1.5334, 4.3214, 4.219642], [4.3214, 4.0426, 3.817752], [-0.278786, 0.0, 6.028046], [3.066786, 2.788, 6.028046], [0.0, 0.0, 0.0], [2.788, 2.788, 0.0], [0.0, 0.0, 4.018697], [2.788, 2.788, 4.018697], [2.788, 0.0, 2.009349], [0.0, 2.788, 2.009349], [2.788, 0.0, 6.028046], [0.0, 2.788, 6.028046]]}, "structure_after_relaxing_A": {"symbols": ["O", "O", "O", "O", "O", "O", "O", "O", "O", "O", "O", "O", "Ta", "Ta", "Ta", "Ta", "K", "K", "K", "K"], "cell": [[5.576, 0.0, 0.0], [0.0, 5.576, 0.0], [0.0, 0.0, 8.014936]], "positions": [[1.393182, 1.394811, 8.014206], [4.181182, 1.393189, 0.00073], [1.394818, 4.182811, 8.014206], [4.182818, 4.181189, 0.00073], [0.000842, 7.7e-05, 2.003734], [2.787158, 2.788077, 2.003734], [1.393182, 1.394811, 4.008198], [4.181182, 1.393189, 4.006738], [1.394818, 4.182811, 4.008198], [4.182818, 4.181189, 4.006738], [5.575158, -7.7e-05, 6.011202], [2.788842, 2.787923, 6.011202], [0.0, -0.0, -0.0], [2.788, 2.788, -0.0], [0.0, -0.0, 4.007468], [2.788, 2.788, 4.007468], [2.787997, -3.2e-05, 2.003734], [3e-06, 2.787968, 2.003734], [2.788003, 3.2e-05, 6.011202], [-3e-06, 2.788032, 6.011202]]}}], "superlattice": {"thicknesses_A": {"KTaO₃": 22.0, "La₀.₅Bi₀.₅Ga₀.₇₅In₀.₂₅O₃": 25.8}, "atoms_held": [1, 3, 6, 8, 11, 14, 17, 20, 23, 26, 29, 31, 34, 36, 39, 42, 45, 48, 51, 53, 56, 59, 63, 66, 70, 73, 76, 79, 82, 85, 89, 92, 95, 98, 102, 105, 108, 111, 115, 118], "structure_before_relaxing_A": {"symbols": ["O", "O", "O", "O", "O", "O", "O", "O", "O", "O", "O", "O", "O", "O", "O", "O", "O", "O", "O", "O", "O", "O", "O", "O", "O", "O", "O", "O", "O", "O", "O", "O", "O", "Ta", "Ta", "Ta", "Ta", "Ta", "Ta", "Ta", "Ta", "Ta", "Ta", "Ta", "K", "K", "K", "K", "K", "K", "K", "K", "K", "K", "K", "O", "O", "O", "O", "O", "O", "O", "O", "O", "O", "O", "O", "O", "O", "O", "O", "O", "O", "O", "O", "O", "O", "O", "O", "O", "O", "O", "O", "O", "O", "O", "O", "O", "O", "O", "O", "O", "O", "O", "In", "In", "In", "Ga", "Ga", "Ga", "Ga", "Ga", "Ga", "Ga", "Ga", "Ga", "Ga", "La", "La", "La", "Bi", "Bi", "Bi", "La", "La", "La", "La", "Bi", "Bi", "Bi"], "cell": [[5.576, 0.0, 0.0], [0.0, 5.576, 0.0], [-0.091393, 0.064668, 47.85324]], "positions": [[1.301789, 1.459479, 47.85251], [1.393182, 1.394811, 8.014206], [1.393182, 1.394811, 16.029142], [4.181182, 1.393189, 8.015666], [4.181182, 1.393189, 16.030602], [1.303425, 4.24748, 47.85251], [1.394818, 4.182811, 8.014206], [1.394818, 4.182811, 16.029142], [4.182818, 4.181189, 8.015666], [4.182818, 4.181189, 16.030602], [0.000842, 5.576077, 2.003734], [0.000842, 5.576077, 10.01867], [0.000842, 5.576077, 18.033606], [2.787158, 2.788077, 2.003734], [2.787158, 2.788077, 10.01867], [2.787158, 2.788077, 18.033606], [1.393182, 1.394811, 4.008198], [1.393182, 1.394811, 12.023134], [1.393182, 1.394811, 20.03807], [4.181182, 1.393189, 4.006738], [4.181182, 1.393189, 12.021674], [4.181182, 1.393189, 20.03661], [1.394818, 4.182811, 4.008198], [1.394818, 4.182811, 12.023134], [1.394818, 4.182811, 20.03807], [4.182818, 4.181189, 4.006738], [4.182818, 4.181189, 12.021674], [4.182818, 4.181189, 20.03661], [-0.000842, 5.575923, 6.011202], [-0.000842, 5.575923, 14.026138], [2.788842, 2.787923, 6.011202], [2.788842, 2.787923, 14.026138], [2.788842, 2.787923, 22.041074], [-0.0, -0.0, 0.0], [-0.0, 5.576, 8.014936], [-0.0, 5.576, 16.029872], [2.788, 2.788, 8.014936], [2.788, 2.788, 16.029872], [-0.0, 5.576, 4.007468], [-0.0, 5.576, 12.022404], [-0.0, 5.576, 20.03734], [2.788, 2.788, 4.007468], [2.788, 2.788, 12.022404], [2.788, 2.788, 20.03734], [2.787997, 5.575968, 2.003734], [2.787997, 5.575968, 10.01867], [2.787997, 5.575968, 18.033606], [3e-06, 2.787968, 2.003734], [3e-06, 2.787968, 10.01867], [3e-06, 2.787968, 18.033606], [2.788003, 5.576032, 6.011202], [2.788003, 5.576032, 14.026138], [-3e-06, 2.788032, 6.011202], [-3e-06, 2.788032, 14.026138], [-3e-06, 2.788032, 22.041074], [1.192398, 1.722814, 23.575317], [1.164277, 1.742712, 31.517522], [1.136156, 1.76261, 39.459727], [3.795906, 1.162387, 24.330278], [3.767785, 1.182285, 32.272483], [3.739664, 1.202183, 40.214688], [3.802936, 1.157412, 0.303653], [1.766034, 4.423563, 23.722973], [1.737913, 4.443461, 31.665178], [1.709792, 4.463359, 39.607383], [4.369542, 3.863136, 24.477933], [4.341421, 3.883034, 32.420138], [4.3133, 3.902932, 40.362343], [4.376572, 3.858161, 0.451308], [0.428119, 0.149699, 26.123115], [0.399998, 0.169597, 34.06532], [0.371877, 0.189495, 42.007525], [2.240157, 2.881633, 26.056377], [2.212036, 2.901531, 33.998582], [2.183915, 2.921429, 41.940787], [1.13803, 1.644894, 28.374978], [1.109909, 1.664792, 36.317183], [1.081788, 1.68469, 44.259388], [3.926299, 1.200483, 27.671985], [3.898178, 1.220381, 35.61419], [3.870057, 1.240279, 43.556395], [1.607519, 4.405365, 28.32347], [1.579398, 4.425263, 36.265675], [1.551277, 4.445161, 44.20788], [4.395789, 3.960953, 27.620477], [4.367668, 3.980851, 35.562682], [4.339547, 4.000749, 43.504887], [5.133821, 5.436251, 21.930135], [5.1057, 5.456149, 29.87234], [5.077579, 5.476047, 37.814545], [5.049458, 5.495945, 45.75675], [3.293662, 2.724215, 29.939078], [3.265541, 2.744113, 37.881283], [3.23742, 2.764011, 45.823488], [-0.00703, 5.580975, 24.026625], [-0.035151, 5.600873, 31.96883], [-0.063272, 5.620771, 39.911035], [2.78097, 2.792975, 24.026625], [2.752849, 2.812873, 31.96883], [2.724728, 2.832771, 39.911035], [2.788, 2.788, -0.0], [-0.021091, 5.590924, 27.997728], [-0.049212, 5.610822, 35.939933], [-0.077333, 5.63072, 43.882138], [2.766909, 2.802924, 27.997728], [2.738788, 2.822822, 35.939933], [2.710667, 2.84272, 43.882138], [2.814019, 5.363654, 26.036677], [2.785898, 5.383552, 33.978882], [2.757777, 5.40345, 41.921087], [5.502398, 2.599055, 26.098818], [5.474277, 2.618953, 34.041023], [5.446156, 2.638851, 41.983228], [2.747921, 0.222296, 22.016573], [2.7198, 0.242194, 29.958778], [2.691679, 0.262092, 37.900983], [2.663558, 0.28199, 45.843188], [0.031421, 3.006793, 29.896637], [0.0033, 3.026691, 37.838842], [-0.024821, 3.046589, 45.781047]]}, "structure_after_relaxing_A": {"symbols": ["O", "O", "O", "O", "O", "O", "O", "O", "O", "O", "O", "O", "O", "O", "O", "O", "O", "O", "O", "O", "O", "O", "O", "O", "O", "O", "O", "O", "O", "O", "O", "O", "O", "Ta", "Ta", "Ta", "Ta", "Ta", "Ta", "Ta", "Ta", "Ta", "Ta", "Ta", "K", "K", "K", "K", "K", "K", "K", "K", "K", "K", "K", "O", "O", "O", "O", "O", "O", "O", "O", "O", "O", "O", "O", "O", "O", "O", "O", "O", "O", "O", "O", "O", "O", "O", "O", "O", "O", "O", "O", "O", "O", "O", "O", "O", "O", "O", "O", "O", "O", "O", "In", "In", "In", "Ga", "Ga", "Ga", "Ga", "Ga", "Ga", "Ga", "Ga", "Ga", "Ga", "La", "La", "La", "Bi", "Bi", "Bi", "La", "La", "La", "La", "Bi", "Bi", "Bi"], "cell": [[5.576, 0.0, 0.0], [0.0, 5.576, 0.0], [-0.091393, 0.064668, 47.85324]], "positions": [[1.328828, 1.439144, 47.584185], [1.393182, 1.394811, 8.014206], [1.388754, 1.395006, 15.998558], [4.181182, 1.393189, 8.015666], [4.180506, 1.398511, 16.043713], [1.346249, 4.29294, 47.596427], [1.394818, 4.182811, 8.014206], [1.386147, 4.185042, 16.001635], [4.182818, 4.181189, 8.015666], [4.177057, 4.187926, 16.045983], [0.075588, 5.587112, 1.974616], [0.000842, 5.576077, 10.01867], [0.062565, 5.584736, 18.017863], [2.731887, 2.786533, 2.006928], [2.787158, 2.788077, 10.01867], [2.704407, 2.788175, 18.015323], [1.39113, 1.390938, 4.018017], [1.393182, 1.394811, 12.023134], [1.403256, 1.384771, 20.1732], [4.192962, 1.392175, 3.973654], [4.181182, 1.393189, 12.021674], [4.130976, 1.357461, 19.92441], [1.390472, 4.192194, 4.014625], [1.394818, 4.182811, 12.023134], [1.449804, 4.259219, 20.166396], [4.191919, 4.19311, 3.969795], [4.182818, 4.181189, 12.021674], [4.208231, 4.162075, 19.904074], [-0.009479, 5.577286, 6.009607], [-0.000842, 5.575923, 14.026138], [2.798221, 2.790459, 6.014597], [2.788842, 2.787923, 14.026138], [2.988168, 2.747386, 21.953165], [-0.005553, 0.038308, 0.073346], [0.0, 5.576, 8.014936], [0.000845, 5.580699, 16.005901], [2.788, 2.788, 8.014936], [2.778645, 2.792505, 16.029814], [0.007407, 5.580741, 4.054272], [0.0, 5.576, 12.022404], [-0.030075, 5.616284, 19.999995], [2.785858, 2.791392, 3.932468], [2.788, 2.788, 12.022404], [2.800022, 2.848039, 20.049641], [2.802814, 5.579574, 1.9705], [2.787997, 5.575968, 10.01867], [2.779834, 5.591304, 17.994142], [-0.006467, 2.805906, 1.949151], [3e-06, 2.787968, 10.01867], [-0.006625, 2.797062, 18.003549], [2.791022, 5.577725, 6.00431], [2.788003, 5.576032, 14.026138], [0.000109, 2.790233, 6.003597], [-3e-06, 2.788032, 14.026138], [0.018852, 2.84375, 22.148303], [1.373296, 1.521499, 23.828862], [1.164277, 1.742712, 31.517522], [1.125846, 1.774303, 39.480079], [3.900589, 1.155618, 24.277839], [3.767785, 1.182285, 32.272483], [3.723323, 1.1971, 40.210016], [4.189167, 1.379357, -0.04659], [1.804499, 4.384542, 23.825593], [1.737913, 4.443461, 31.665178], [1.706844, 4.464867, 39.623913], [4.332809, 3.864576, 24.525385], [4.341421, 3.883034, 32.420138], [4.292569, 3.921518, 40.399028], [4.206159, 4.18433, -0.040596], [0.415495, 0.142574, 26.183065], [0.399998, 0.169597, 34.06532], [0.335994, 0.226231, 42.003583], [2.273369, 2.870895, 26.12635], [2.212036, 2.901531, 33.998582], [2.203337, 2.904015, 41.964966], [1.129283, 1.656538, 28.378988], [1.109909, 1.664792, 36.317183], [0.99611, 1.739595, 44.191391], [3.930859, 1.193918, 27.698313], [3.898178, 1.220381, 35.61419], [3.821034, 1.175326, 43.679274], [1.618905, 4.408892, 28.352673], [1.579398, 4.425263, 36.265675], [1.612197, 4.526122, 44.137553], [4.414048, 3.943399, 27.666089], [4.367668, 3.980851, 35.562682], [4.421908, 3.946803, 43.676654], [5.272907, 5.553297, 21.934605], [5.104498, 5.465594, 29.892495], [5.077579, 5.476047, 37.814545], [5.212324, 5.467355, 45.809389], [3.293628, 2.719905, 29.961859], [3.265541, 2.744113, 37.881283], [3.06567, 2.831302, 45.798468], [0.029539, 5.492942, 24.079584], [-0.035151, 5.600873, 31.96883], [-0.072886, 5.615982, 39.906799], [2.773011, 2.75825, 24.15049], [2.752849, 2.812873, 31.96883], [2.741915, 2.836961, 39.900156], [2.78479, 2.818406, 0.042729], [-0.023034, 5.563725, 28.032661], [-0.049212, 5.610822, 35.939933], [-0.031127, 5.649378, 43.898746], [2.796159, 2.81459, 28.034243], [2.738788, 2.822822, 35.939933], [2.624847, 2.807495, 43.901352], [2.823613, 5.385602, 26.049874], [2.785898, 5.383552, 33.978882], [2.779403, 5.395626, 41.942924], [5.556582, 2.535349, 26.138264], [5.474277, 2.618953, 34.041023], [5.512983, 2.599785, 42.035005], [2.759605, 0.193496, 22.217954], [2.723783, 0.245185, 29.968302], [2.691679, 0.262092, 37.900983], [2.689486, 0.169629, 45.901013], [0.038262, 3.002478, 29.901191], [0.0033, 3.026691, 37.838842], [-0.284116, 3.113702, 45.782641]]}}, "run_times": ["r²SCAN relaxation of a strained layer in the DFT code, 4 runs (20 atoms): 20 to 106 s each on 16 vCPUs (AMD EPYC, Intel Xeon).", "r²SCAN bands and permittivity of a strained layer in the DFT code, 2 runs (20 atoms): 59 to 141 s each on 16 vCPUs (AMD EPYC).", "r²SCAN, HSE06, dielectric-dependent hybrid and spin–orbit levels of a strained layer in the DFT code, 2 runs (20 atoms): 131 to 184 s each on 16 vCPUs (AMD EPYC, Intel Xeon).", "r²SCAN relaxation of the superlattice (120 atoms): 194 s on 16 vCPUs (AMD EPYC)."]}